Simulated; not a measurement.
{"formula": "Zr3Rh7Si4", "space_group": "C2/m", "property": "surface energy and work function", "of": {"face": "(0 0 1)", "termination": "half a plane of Zr, with Rh at 0.31 Å beneath it as cut"}, "method": {"name": "r²SCAN on a slab", "program": "dft", "known_error": "In our r²SCAN tests, work functions were 0.2 eV too low on average and up to 0.7 (37 faces of 16 crystals), and five elements' mean surface energies within 21% of measurement; compounds' are untested."}, "notes": ["The surface stress is rough: in our test on one face of a metal, it went from 0.8 to 1.9 N/m with the mesh and the thickness.", "The cut leaves half of one plane on each side, and a face that ends in a whole plane can have very different values.", "The cut breaks 24.5 Zr–Rh (3.13 to 3.31 Å), 14.0 Rh–Rh (2.73 to 2.87 Å), 14.0 Rh–Si (2.48 Å) and 10.5 Zr–Si (2.75 to 3.00 Å) bonds per nm², for the two new faces together.", "The slab is bare and stoichiometric. A learned potential (PET-OMat) chose its cut and starting positions, from which r²SCAN relaxed it. A reconstruction may have been missed, and no other thickness was tried."], "values": {"surface_energy_J_per_m2": 2.1, "work_function_eV": 3.97, "tensile_surface_stress_averaged_over_directions_N_per_m": 0.3, "outer_atoms_move_out_from_slab_middle_A": {"Zr": -0.36}}, "structure": {"cell": {"a": 14.673, "b": 3.893, "c": 8.95, "beta": 124.12}, "sites": [["Zr", "2a", 0, 0, 0], ["Zr", "4i", 0.3288, 0, 0.335], ["Rh", "2c", 0, 0, 0.5], ["Rh", "4i", 0.1652, 0, 0.4273], ["Rh", "4i", 0.3045, 0, 0.9583], ["Rh", "4i", 0.4937, 0, 0.7211], ["Si", "4i", 0.1118, 0, 0.8352], ["Si", "4i", 0.3345, 0, 0.7282]], "relaxed_in": "r²SCAN", "starting_structure": "a calculated one from the Alexandria database", "slab": {"atoms": 56, "thickness_A": 14.8, "surface_cell": {"a": 3.89, "b": 14.67, "gamma": 90.0}}}, "ground_state": {"method": "r²SCAN", "program": "dft", "energy_above_hull_meV_per_atom": 0, "magnetic_order": "none"}, "notes_on_the_results": {"notes": ["Another cut of this face gives 2.16 J/m², as the mean of its two sides."]}, "run_times": {"this_property": ["The learned potential PET-OMat, first guess at the structure, which DFT may not use (14 atoms): 9 s on 4 vCPUs (Intel Xeon).", "The learned potential PET-OMat, screening and relaxations of candidate slabs, 3 runs (at most 112 atoms): from 37 s (1 face) to 4.4 min (14 faces) on 16 vCPUs (Intel Xeon), summing to 6.0 min.", "r²SCAN relaxation in a fixed cell, 4 runs (cell with vacuum): from 1.8 min (28 atoms, 50 k-points, 6 steps) to 3.5 min (84 atoms, 15 k-points, 6 steps) on 16 vCPUs (Intel Xeon), summing to 12 min.", "r²SCAN single point, 8 runs: from 56 s (14 atoms, 1,008 k-points) to 3.8 min (14 atoms, 1,190 k-points) on 16 vCPUs (Intel Xeon), summing to 20 min.", "Together these used 10 vCPU-hours.", "These runs were for 4 cuts of its faces together."]}}